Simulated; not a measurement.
{"formula": "LuBi(BO3)2", "space_group": "R-3", "property": "point defect", "of": {"defect": "N on O's site"}, "method": {"name": "DD-RSH-CAM supercell at one k-point, with the atoms held where r²SCAN left them after a search in PBEsol, and corrected for its size", "program": "VASP 6.6.1, with our DFT code for the band gap and the permittivities, and pydefect 0.10.1 for the correction", "known_error": "Four deep acceptors' levels were 0.4 to 1.2 eV deeper than measured."}, "notes": ["Charges from +3 to −1 were calculated, in a supercell of 60 atoms whose images lie 9.5 Å apart. There, at one mean-value k-point, away from Γ, VASP relaxed 16 defect structures with PBEsol, and then, with r²SCAN, the best at each charge that the defect held. A relaxation stops, often at its first step in the second functional, once it is predicted to gain under 4 meV more in the first or 8 meV in the second, and that gain is counted. One that runs out of steps may have up to 50 meV left. The size correction (after Kumagai and Oba) uses a static permittivity of 17.0 to 19.6 by axis.", "Only the nearest neighbours are listed, so longer bonds may be left out.", "In our tests on nine oxides of Zn, Cd or main-group metals, DD-RSH-CAM's gap was always wider than the measured one, by 0.7 eV on average. So this gap may be too wide, and levels may lie nearer one edge or both than is given.", "The remaining notes are on the crystal's structure and ground state.", "With spin–orbit coupling a gap in r²SCAN is usually too narrow, so it needn't be nearer the real one than the gap without."], "caution": "Some of these results are doubtful; see the notes after them.", "values": {"host_band_gap_eV": 6.5, "stable_charges": null, "transition_levels": [{"charges": "+3/+2", "above_valence_band_eV": null, "below_conduction_band_eV": null}, {"charges": "+2/0", "above_valence_band_eV": null, "below_conduction_band_eV": null}, {"charges": "0/-1", "above_valence_band_eV": 2.57, "below_conduction_band_eV": 3.92}]}, "structure": {"cell": {"a": 5.025, "c": 16.617}, "sites": [["Lu", "3a", 0, 0, 0], ["Bi", "3b", 0, 0, 0.5], ["B", "6c", 0, 0, 0.2528], ["O", "18f", 0.0215, 0.2844, 0.7473]], "relaxed_in": "r²SCAN", "starting_structure": "a calculated one, made by putting other elements into a structure from the Materials Project or the Crystallography Open Database and relaxing it with the learned potential PET-OMat"}, "ground_state": {"method": "r²SCAN", "program": "our DFT code", "energy_above_hull_meV_per_atom": 11, "magnetic_order": "none"}, "notes_on_the_results": {"notes": ["VASP then ran DD-RSH-CAM on five of the defect's structures and on the perfect cell, with the atoms held. Those are the states that were stable in r²SCAN or might become so, and the hybrid hasn't tested any other charge. The valence-band top is the perfect cell's highest level, moved by r²SCAN's step from its k-point to the true top, and the gap of 6.5 eV is DD-RSH-CAM's by our DFT code. These values leave out spin–orbit coupling, which narrows the ground state's gap by 0.92 eV. DD-RSH-CAM's share of exact exchange falls from 100% at short range to 26% at long range, which is the inverse of the crystal's electronic permittivity, and is half way between at 0.3 Å.", "The study in r²SCAN has these doubts. At a charge of +2, but for the move of the valence-band top to HSE06's, holes are bound hardly more deeply than in the perfect crystal, if at all, and may lie on the host. So that charge isn't counted. Whether a charge more positive than +1 is stable isn't known, since that turns on an energy that this method can't give. The hybrid ran only on its structures, so a level beside a charge of +2 isn't settled here either.", "At a charge of +1 it was run only without spin, between two states that have spin. So a lower state there may have been missed, and the level that skips it isn't settled.", "As the Fermi level rises through the gap, the defect's charge seems to go from +3 to +2, then 0, then −1. (+3/+2) isn't settled, and came out 0.29 eV above the valence-band top and 6.21 eV below the conduction-band bottom. (+2/0) isn't settled, and came out 1.25 eV above the valence-band top and 5.25 eV below the conduction-band bottom. It takes more than one electron at once (negative U), and there the charge +1 lies 0.19 eV higher. (0/−1) lies 2.57 eV above the valence-band top and 3.92 eV below the conduction-band bottom.", "Counting from the valence-band top, the study from r²SCAN's energies, in HSE06's gap of 5.2 eV, has (+2/+1) at 0.58 eV; (+1/0) at 0.82 eV; (0/−1) at 1.65 eV. That puts (+2/+1) 4.67 eV, (+1/0) 4.42 eV and (0/−1) 3.60 eV below HSE06's conduction-band bottom. Not all of that study's levels are settled.", "At a charge of −1, it has 1 B at 1.42 Å, 1 Bi at 2.16 Å and 1 Lu at 2.23 Å, where O had 1 B at 1.38 Å and 1 Lu at 2.22 Å. At a charge of 0, with one unpaired electron and 78% of the atoms' spin on one N, it has 1 B at 1.44 Å, where O had 1 B at 1.38 Å. At a charge of +2, with one unpaired electron and 67% of the atoms' spin on one N, it has 1 B at 1.49 Å and 1 Bi at 2.24 Å, where O had 1 B at 1.38 Å and 1 Bi at 2.39 Å. At a charge of +3, it has 1 B at 1.46 Å, 1 O at 1.57 Å and 1 Bi at 2.27 Å, where O had 1 B at 1.38 Å and 1 Bi at 2.39 Å, and lies 0.3 Å off the site, and one O atom has moved 0.8 Å towards the defect's site.", "At a charge of +2, DD-RSH-CAM leaves a force of 1.2 eV/Å, net of any in the perfect cell, on an atom, so that state might gain up to some tenths of an eV by relaxing.", "That near the valence-band top, and at so high a charge, (+3/+2) may not lie in the gap at all, given the error of the correction for the cell's size.", "The remaining notes are on the crystal's structure and ground state.", "Without spin–orbit coupling, a wide gap in r²SCAN of an oxide of Bi is typically within about 10% of the measured edge of absorption."]}, "run_times": {"this_property": ["Our DFT code, r²SCAN DFPT permittivity and Born charges with their ground state (10 atoms, 81 k-points, further k-points of its own for the field's response): 10 s on 16 vCPUs (AMD EPYC).", "Our DFT code, RPA@r²SCAN dielectric matrix at one q-point with its ground state (10 atoms, 4 k-points, 1,087 empty bands, 150 eV screening cutoff): 6 s on 16 vCPUs (AMD EPYC).", "Our DFT code, DD-RSH-CAM single point (10 atoms, 50 k-points): 18 s on 16 vCPUs (Intel Xeon).", "Our DFT code, DD-RSH-CAM's screened stand-in single point with band energies (10 atoms, 50 k-points, bands at 2 k-points): 27 s on 16 vCPUs (Intel Xeon).", "Our DFT code, r²SCAN single point (10 atoms, 81 k-points): 4 s on 4 vCPUs (Intel Xeon).", "Our DFT code, HSE06 single point with band energies (10 atoms, 50 k-points, bands at 2 k-points): 34 s on 16 vCPUs (Intel Xeon).", "Our DFT code, r²SCAN single point with band energies (10 atoms, 196 k-points, bands at 4 k-points): 22 s on 4 vCPUs (Intel Xeon).", "Our DFT code, r²SCAN DFPT Γ-point phonons, permittivity and Born charges with their ground state (10 atoms, 81 k-points, further k-points of its own for the field's response): 17 s on 16 vCPUs (Intel Xeon).", "pydefect, finite-size charge corrections, 21 runs: 2 to 3 s each on 4 vCPUs, summing to 46 s.", "Its runs, timed or not, include those on the perfect crystal, and the semilocal search for the defect's structures."]}}